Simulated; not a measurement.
{"material": "In on 3C-SiC(001)", "family": "contacts to silicon carbide", "design": {"semiconductor": "3C-SiC", "face": "(001)", "contact": "In"}, "name": "In on 3C-SiC(001)", "semiconductor": "3C-SiC", "semiconductor_face": "(001)", "contact": "In", "contact_structure": "body-centred tetragonal", "contact_space_group": "I4/mmm", "spin": "none, so any magnetic order is left out", "terminating_element": null, "segregated_element": null, "method": "Periodic cells of alternating semiconductor and contact, each with two interfaces and its own orientation of the contact, which takes the strain. The learned potential PET-MAD chose each cell's endings and arrangement. Our DFT code then relaxed all but the semiconductor's middle in r²SCAN (PAW, 480 eV). A barrier joins r²SCAN's Fermi level to the bulk's HSE06 band edges through the electrostatic potential in that middle, with spin–orbit coupling in the valence edge. It and the interface energy are means of the cell's two interfaces. The interface energy is against the bulk semiconductor and the strained contact, whose strain energy is the learned potential's, at the chemical potentials given, which are in the middle of any range that is left free, and against the pure element for any added atoms. That with no reservoir has each cell at the potentials that favour it least, of those that the two crystals allow. A relaxation has settled once its forces are under 0.12 eV/Å and the next step promises under 0.03 eV, or once they are under 0.35 eV/Å and two steps have gained under 0.03 eV.", "check_against_measurements": {"summary": "This method failed its comparison with measurements on such contacts. Against 8 published barriers of cleanly laid or reacted contacts on bare 6H-SiC, it was 0.39 eV off (root mean square), and 0.18 eV too high on average. Seven more, on oxygen-covered 3C-SiC, were 0.71 eV too low. Over all 15, the difference between two contacts was 0.51 eV off, which is worse than the 0.41 eV of predicting none, and had the right sign in only 12 of 23 pairs that differ by 0.2 eV or more. Most compounds, and interface energies, are unchecked. The calculated gaps are 0.11 to 0.14 eV under the measured ones in Hara's thesis (Kyoto University). So these values are this method's, and aren't known to be a real contact's.", "properties": {}}, "notes": ["every interface is clean and at 0 K; the search lets the outer 3 to 4 Å of each crystal mix, which for a reactive metal can take up most or all of the contact, as that may be only 11 Å thick", "the search is short and can miss the lowest arrangement, and the barriers have no image lowering or band bending", "the k-mesh is shifted to leave out the zone's centre, so states at a band's very edge aren't sampled; a negative barrier means that the Fermi level lies in the band, and its size is rough", "VASP supplied the band edges' small steps from the k-mesh to the true extrema, and the spin–orbit shift"], "caution": "Some of these results are doubtful; see the notes after them.", "electron_barrier_eV": 0.43, "hole_barrier_eV": 1.79, "hse06_band_gap_eV": 2.22, "interface_energy_J_per_m2": 1.75, "interface_energy_with_no_reservoir_J_per_m2": 2.05, "values_are": "means over the cells", "cells_without_a_result": 0, "barrier_standard_error_eV": 0.14, "barrier_standard_error_is": "from the 0.27 eV by which such a contact's cells usually scatter", "chemical_potentials_against_the_elements_eV": {"Si": -0.36, "C": -0.36, "In": 0.0}, "cells": [{"contact_face": "(001)", "contact_strains_percent": [-5.1, -5.1], "area_angstrom2": 37.9, "formula": "C36In24Si40", "electron_barrier_eV": 0.48, "hole_barrier_eV": 1.74, "interface_energy_J_per_m2": 1.7, "k_mesh": [4, 4, 1], "largest_force_eV_per_angstrom": 0.087, "relaxation_settled": true, "thickest_mixed_layer_angstrom": 0.0, "contact_atoms": 24, "contact_atoms_over_3.6_angstrom_from_the_semiconductors": 16, "structure_from_the_learned_potential": {"lattice_angstrom": [[6.157, 0.0, 0.0], [0.0, 6.157, 0.0], [1.554, -1.523, 38.641]], "species": ["In", "In", "In", "In", "In", "In", "In", "In", "Si", "Si", "Si", "Si", "C", "C", "C", "C", "Si", "Si", "Si", "Si", "C", "C", "C", "C", "Si", "Si", "Si", "Si", "C", "C", "C", "C", "Si", "Si", "Si", "Si", "C", "C", "C", "C", "Si", "Si", "Si", "Si", "C", "C", "C", "C", "Si", "Si", "Si", "Si", "C", "C", "C", "C", "Si", "Si", "Si", "Si", "C", "C", "C", "C", "Si", "Si", "Si", "Si", "C", "C", "C", "C", "Si", "Si", "Si", "Si", "C", "C", "C", "C", "Si", "Si", "Si", "Si", "In", "In", "In", "In", "In", "In", "In", "In", "In", "In", "In", "In", "In", "In", "In", "In"], "cartesian_positions_angstrom": [[3.086, 1.549, -16.099], [6.165, 4.628, -16.099], [3.084, 4.627, -15.383], [6.163, 1.549, -15.383], [6.157, 4.631, -13.005], [3.078, 1.553, -13.005], [3.078, 4.623, -12.377], [6.156, 1.545, -12.377], [1.822, 1.544, -10.316], [1.256, 4.622, -10.317], [4.334, 1.543, -10.317], [4.9, 4.622, -10.316], [1.538, 0.005, -9.26], [1.538, 3.083, -9.26], [4.617, 6.161, -9.26], [4.617, 3.083, -9.26], [3.078, 6.142, -8.171], [0.0, 0.024, -8.171], [3.078, 3.103, -8.172], [6.157, 3.064, -8.172], [3.078, 1.544, -7.097], [6.156, 4.622, -7.097], [6.156, 1.544, -7.074], [3.078, 4.622, -7.074], [1.542, 1.542, -5.989], [4.621, 4.621, -5.988], [1.536, 4.62, -5.988], [4.614, 1.542, -5.988], [1.539, 0.002, -4.903], [1.539, 3.081, -4.903], [4.617, 0.002, -4.903], [4.617, 3.081, -4.903], [3.079, 3.079, -3.81], [3.079, 0.0, -3.81], [6.157, 3.079, -3.81], [6.157, 0.0, -3.81], [3.079, 4.618, -2.721], [3.079, 1.539, -2.721], [6.157, 4.618, -2.721], [6.157, 1.539, -2.721], [4.618, 1.539, -1.633], [4.618, 4.618, -1.633], [1.539, 1.539, -1.633], [1.539, 4.618, -1.633], [4.618, 3.079, -0.544], [4.618, 0.0, -0.544], [1.539, 3.079, -0.544], [1.539, 0.0, -0.544], [0.0, 0.0, 0.544], [0.0, 3.079, 0.544], [3.079, 0.0, 0.544], [3.079, 3.079, 0.544], [0.0, 1.539, 1.633], [0.0, 4.618, 1.633], [3.079, 1.539, 1.633], [3.079, 4.618, 1.633], [1.539, 4.618, 2.721], [1.539, 1.539, 2.721], [4.618, 4.618, 2.721], [4.618, 1.539, 2.721], [1.539, 0.0, 3.81], [1.539, 3.079, 3.81], [4.618, 0.0, 3.81], [4.618, 3.079, 3.81], [3.079, 3.073, 4.896], [3.079, 0.001, 4.896], [6.157, 3.08, 4.896], [6.157, -0.005, 4.896], [3.078, 4.616, 5.98], [6.157, 1.537, 5.98], [3.079, 1.537, 6.004], [0.001, 4.616, 6.003], [4.598, 4.614, 7.079], [1.519, 1.535, 7.08], [1.56, 4.613, 7.08], [4.639, 1.535, 7.081], [4.618, 6.152, 8.168], [1.54, 3.074, 8.169], [1.539, -0.004, 8.168], [4.617, 3.076, 8.169], [6.157, 5.862, 9.221], [3.078, 2.783, 9.221], [3.078, 0.28, 9.227], [6.157, 3.358, 9.226], [3.083, 4.609, 11.275], [0.005, 1.53, 11.275], [3.086, 1.532, 11.92], [0.007, 4.61, 11.92], [3.088, 4.638, 14.285], [0.009, 1.559, 14.285], [0.009, 4.638, 15.018], [3.088, 1.56, 15.018], [4.632, 3.106, 17.503], [4.631, 6.185, 17.371], [1.552, 3.107, 17.371], [1.553, 6.185, 17.503], [3.102, 4.646, 20.055], [3.102, 1.568, 20.186], [0.023, 4.646, 20.186], [0.023, 1.568, 20.055]]}, "structure_relaxed_in_r2scan": {"lattice_angstrom": [[6.157, 0.0, 0.0], [0.0, 6.157, 0.0], [1.548, -1.526, 38.504]], "species": ["In", "In", "In", "In", "In", "In", "In", "In", "Si", "Si", "Si", "Si", "C", "C", "C", "C", "Si", "Si", "Si", "Si", "C", "C", "C", "C", "Si", "Si", "Si", "Si", "C", "C", "C", "C", "Si", "Si", "Si", "Si", "C", "C", "C", "C", "Si", "Si", "Si", "Si", "C", "C", "C", "C", "Si", "Si", "Si", "Si", "C", "C", "C", "C", "Si", "Si", "Si", "Si", "C", "C", "C", "C", "Si", "Si", "Si", "Si", "C", "C", "C", "C", "Si", "Si", "Si", "Si", "C", "C", "C", "C", "Si", "Si", "Si", "Si", "In", "In", "In", "In", "In", "In", "In", "In", "In", "In", "In", "In", "In", "In", "In", "In"], "cartesian_positions_angstrom": [[3.086, 1.549, -16.144], [6.165, 4.627, -16.144], [3.085, 4.628, -15.397], [6.164, 1.55, -15.397], [6.157, 4.62, -12.938], [3.079, 1.542, -12.938], [3.078, 4.618, -12.402], [6.157, 1.539, -12.402], [1.77, 1.536, -10.343], [1.309, 4.62, -10.343], [4.388, 1.542, -10.343], [4.848, 4.615, -10.343], [1.54, -0.0, -9.268], [1.54, 3.078, -9.272], [4.618, 6.157, -9.272], [4.618, 3.078, -9.268], [3.079, 6.136, -8.18], [0.0, 0.021, -8.18], [3.079, 3.099, -8.18], [6.158, 3.058, -8.18], [3.079, 1.539, -7.098], [6.157, 4.618, -7.098], [6.158, 1.539, -7.073], [3.079, 4.618, -7.074], [1.544, 1.539, -5.993], [4.622, 4.618, -5.993], [1.536, 4.618, -5.994], [4.614, 1.54, -5.994], [1.539, 0.0, -4.901], [1.539, 3.079, -4.901], [4.618, 0.0, -4.902], [4.618, 3.079, -4.901], [3.079, 3.079, -3.81], [3.079, 0.0, -3.81], [6.157, 3.079, -3.81], [6.157, 0.0, -3.81], [3.079, 4.618, -2.721], [3.079, 1.539, -2.721], [6.157, 4.618, -2.721], [6.157, 1.539, -2.721], [4.618, 1.539, -1.633], [4.618, 4.618, -1.633], [1.539, 1.539, -1.633], [1.539, 4.618, -1.633], [4.618, 3.079, -0.544], [4.618, 0.0, -0.544], [1.539, 3.079, -0.544], [1.539, 0.0, -0.544], [0.0, 0.0, 0.544], [0.0, 3.079, 0.544], [3.079, 0.0, 0.544], [3.079, 3.079, 0.544], [0.0, 1.539, 1.633], [0.0, 4.618, 1.633], [3.079, 1.539, 1.633], [3.079, 4.618, 1.633], [1.539, 4.618, 2.721], [1.539, 1.539, 2.721], [4.618, 4.618, 2.721], [4.618, 1.539, 2.721], [1.539, 0.0, 3.81], [1.539, 3.079, 3.81], [4.618, 0.0, 3.81], [4.618, 3.079, 3.81], [3.079, 3.074, 4.903], [3.078, 0.004, 4.903], [6.157, 3.082, 4.903], [6.157, -0.005, 4.903], [3.078, 4.617, 5.983], [6.156, 1.539, 5.983], [3.079, 1.539, 6.008], [0.001, 4.617, 6.008], [4.597, 4.617, 7.09], [1.518, 1.538, 7.09], [1.561, 4.617, 7.091], [4.639, 1.538, 7.091], [4.618, 6.156, 8.182], [1.54, 3.077, 8.182], [1.54, -0.0, 8.179], [4.618, 3.078, 8.179], [6.16, 5.922, 9.253], [3.081, 2.844, 9.253], [3.077, 0.232, 9.254], [6.155, 3.31, 9.254], [3.081, 4.616, 11.308], [0.002, 1.538, 11.308], [3.082, 1.538, 11.861], [0.003, 4.617, 11.861], [3.092, 4.635, 14.295], [0.014, 1.557, 14.295], [0.012, 4.638, 15.072], [3.091, 1.559, 15.072], [4.636, 3.107, 17.506], [4.636, 6.187, 17.372], [1.558, 3.108, 17.372], [1.557, 6.185, 17.507], [3.099, 4.645, 19.93], [3.1, 1.566, 20.056], [0.022, 4.645, 20.056], [0.021, 1.566, 19.93]]}}, {"contact_face": "(211)", "contact_strains_percent": [5.1, -4.4], "area_angstrom2": 56.9, "formula": "C54In27Si60", "electron_barrier_eV": 0.43, "hole_barrier_eV": 1.8, "interface_energy_J_per_m2": 1.69, "rough_electron_barriers_at_the_semiconductors_upper_and_lower_faces_from_the_field_in_its_middle_eV": [0.52, 0.34], "k_mesh": [6, 4, 1], "largest_force_eV_per_angstrom": 0.074, "relaxation_settled": true, "thickest_mixed_layer_angstrom": 0.0, "contact_atoms": 27, "contact_atoms_over_3.6_angstrom_from_the_semiconductors": 15, "structure_from_the_learned_potential": {"lattice_angstrom": [[-6.157, 0.0, 0.0], [-3.079, -9.236, 0.0], [1.06, 4.547, 34.534]], "species": ["In", "In", "In", "In", "In", "In", "In", "In", "In", "Si", "Si", "Si", "Si", "Si", "Si", "C", "C", "C", "C", "C", "C", "Si", "Si", "Si", "Si", "Si", "Si", "C", "C", "C", "C", "C", "C", "Si", "Si", "Si", "Si", "Si", "Si", "C", "C", "C", "C", "C", "C", "Si", "Si", "Si", "Si", "Si", "Si", "C", "C", "C", "C", "C", "C", "Si", "Si", "Si", "Si", "Si", "Si", "C", "C", "C", "C", "C", "C", "Si", "Si", "Si", "Si", "Si", "Si", "C", "C", "C", "C", "C", "C", "Si", "Si", "Si", "Si", "Si", "Si", "C", "C", "C", "C", "C", "C", "Si", "Si", "Si", "Si", "Si", "Si", "C", "C", "C", "C", "C", "C", "Si", "Si", "Si", "Si", "Si", "Si", "C", "C", "C", "C", "C", "C", "Si", "Si", "Si", "Si", "Si", "Si", "In", "In", "In", "In", "In", "In", "In", "In", "In", "In", "In", "In", "In", "In", "In", "In", "In", "In"], "cartesian_positions_angstrom": [[0.058, 0.076, -14.868], [-5.951, -3.346, -14.885], [-4.11, -6.128, -15.491], [-6.206, -7.623, -13.048], [-3.03, -1.443, -13.128], [-3.061, -4.498, -13.024], [-3.096, -7.546, -12.36], [-6.175, -4.739, -12.313], [-6.146, -1.568, -12.326], [-7.405, -7.684, -10.315], [-1.844, -1.537, -10.32], [-1.836, -4.616, -10.301], [-4.318, -1.535, -10.321], [-4.918, -7.682, -10.318], [-4.32, -4.619, -10.311], [-7.682, -9.23, -9.27], [-7.698, -6.154, -9.251], [-1.559, -3.072, -9.26], [-1.557, 0.005, -9.272], [-4.602, -3.073, -9.265], [-4.618, -6.152, -9.254], [-6.158, -0.0, -8.211], [-6.157, -3.068, -8.207], [-3.08, -6.184, -8.166], [-6.157, -6.123, -8.166], [-6.158, -9.226, -8.141], [-3.08, -3.077, -8.135], [-6.158, -1.534, -7.11], [-6.157, -4.593, -7.09], [-3.08, -7.714, -7.09], [-3.08, -4.63, -7.08], [-6.157, -7.676, -7.082], [-3.079, -1.533, -7.066], [-4.62, -4.614, -5.987], [-1.531, -1.536, -5.989], [-4.626, -1.535, -5.989], [-4.616, -7.695, -5.988], [-7.694, -4.614, -5.988], [-7.699, -7.695, -5.988], [-1.538, -3.076, -4.904], [-1.538, 0.002, -4.903], [-4.62, -3.075, -4.903], [-4.62, 0.002, -4.903], [-7.697, -6.155, -4.904], [-4.618, -6.155, -4.904], [-6.157, -6.157, -3.81], [-6.157, -3.079, -3.81], [-3.079, -6.157, -3.81], [-3.079, -3.079, -3.81], [-3.079, 0.0, -3.81], [0.0, 0.0, -3.81], [-6.157, -4.618, -2.721], [-6.157, -1.539, -2.721], [-3.079, -4.618, -2.721], [-3.079, -1.539, -2.721], [-6.157, -7.696, -2.721], [-3.079, -7.696, -2.721], [-4.618, -7.696, -1.633], [-4.618, -4.618, -1.633], [-7.696, -7.696, -1.633], [-1.539, -4.618, -1.633], [-1.539, -1.539, -1.633], [-4.618, -1.539, -1.633], [-4.618, -6.157, -0.544], [-4.618, -3.079, -0.544], [-7.696, -6.157, -0.544], [-1.539, -3.079, -0.544], [-1.539, 0.0, -0.544], [-4.618, 0.0, -0.544], [-3.079, -9.236, 0.544], [-3.079, -6.157, 0.544], [-6.157, -9.236, 0.544], [-6.157, -6.157, 0.544], [-6.157, -3.079, 0.544], [-3.079, -3.079, 0.544], [-3.079, -7.696, 1.633], [-3.079, -4.618, 1.633], [-6.157, -7.696, 1.633], [-6.157, -4.618, 1.633], [-6.157, -1.539, 1.633], [-3.079, -1.539, 1.633], [-4.618, -1.539, 2.721], [-7.696, -7.696, 2.721], [-1.539, -1.539, 2.721], [-4.618, -7.696, 2.721], [-4.618, -4.618, 2.721], [-1.539, -4.618, 2.721], [-7.696, -9.236, 3.81], [-7.696, -6.157, 3.81], [-4.618, -9.236, 3.81], [-4.618, -6.157, 3.81], [-4.618, -3.079, 3.81], [-1.539, -3.079, 3.81], [-3.078, -3.078, 4.897], [-6.157, -9.243, 4.897], [-6.156, -3.084, 4.897], [-3.078, -9.234, 4.897], [-3.078, -6.162, 4.897], [-6.157, -6.156, 4.897], [-6.157, -7.699, 5.978], [-6.156, -1.542, 5.981], [-3.08, -4.62, 5.98], [-3.077, -7.699, 6.004], [-6.158, -4.62, 6.004], [-3.078, -1.543, 6.007], [-1.562, -4.624, 7.078], [-1.515, -1.544, 7.08], [-4.64, -7.699, 7.078], [-7.672, -7.7, 7.08], [-4.597, -4.624, 7.081], [-4.64, -1.543, 7.083], [-7.697, -6.162, 8.168], [-1.54, -3.086, 8.169], [-4.616, -9.238, 8.167], [-4.618, -6.162, 8.17], [-4.617, -0.003, 8.173], [-4.62, -3.084, 8.174], [-3.074, -0.31, 9.214], [-6.161, -5.871, 9.228], [-6.163, -3.385, 9.221], [-3.077, -2.792, 9.225], [-3.076, -6.469, 9.22], [-3.079, -8.93, 9.225], [-6.101, -7.719, 11.222], [-3.078, -4.661, 11.23], [-6.171, -1.524, 11.214], [-3.34, -1.572, 11.971], [-5.968, -4.577, 11.987], [-3.154, -7.734, 12.099], [-8.35, -4.745, 14.027], [-1.095, -1.752, 13.951], [-6.658, -7.323, 14.042], [-3.21, -8.45, 15.302], [-4.678, -5.767, 15.762], [-4.725, -2.777, 15.379], [-7.714, -6.4, 17.09], [-1.681, -3.313, 16.725], [-3.145, -0.271, 16.08], [-5.05, -4.215, 18.503], [-6.048, -1.054, 17.899], [-4.838, -7.589, 18.4]]}, "structure_relaxed_in_r2scan": {"lattice_angstrom": [[-6.157, 0.0, 0.0], [-3.079, -9.236, 0.0], [1.33, 4.612, 34.599]], "species": ["In", "In", "In", "In", "In", "In", "In", "In", "In", "Si", "Si", "Si", "Si", "Si", "Si", "C", "C", "C", "C", "C", "C", "Si", "Si", "Si", "Si", "Si", "Si", "C", "C", "C", "C", "C", "C", "Si", "Si", "Si", "Si", "Si", "Si", "C", "C", "C", "C", "C", "C", "Si", "Si", "Si", "Si", "Si", "Si", "C", "C", "C", "C", "C", "C", "Si", "Si", "Si", "Si", "Si", "Si", "C", "C", "C", "C", "C", "C", "Si", "Si", "Si", "Si", "Si", "Si", "C", "C", "C", "C", "C", "C", "Si", "Si", "Si", "Si", "Si", "Si", "C", "C", "C", "C", "C", "C", "Si", "Si", "Si", "Si", "Si", "Si", "C", "C", "C", "C", "C", "C", "Si", "Si", "Si", "Si", "Si", "Si", "C", "C", "C", "C", "C", "C", "Si", "Si", "Si", "Si", "Si", "Si", "In", "In", "In", "In", "In", "In", "In", "In", "In", "In", "In", "In", "In", "In", "In", "In", "In", "In"], "cartesian_positions_angstrom": [[-0.095, 0.035, -14.848], [-6.02, -3.332, -14.884], [-4.259, -6.228, -15.574], [-6.178, -7.633, -13.052], [-3.043, -1.496, -13.151], [-3.089, -4.625, -13.035], [-3.08, -7.595, -12.366], [-6.163, -4.754, -12.338], [-6.149, -1.574, -12.328], [-7.425, -7.69, -10.341], [-1.81, -1.537, -10.342], [-1.791, -4.614, -10.327], [-4.34, -1.537, -10.344], [-4.875, -7.689, -10.338], [-4.355, -4.618, -10.334], [-7.669, -9.233, -9.27], [-7.691, -6.154, -9.261], [-1.558, -3.073, -9.264], [-1.555, 0.002, -9.27], [-4.593, -3.075, -9.269], [-4.61, -6.154, -9.259], [-6.152, -0.003, -8.212], [-6.153, -3.069, -8.208], [-3.073, -6.188, -8.17], [-6.152, -6.12, -8.172], [-6.152, -9.227, -8.141], [-3.076, -3.081, -8.137], [-6.154, -1.536, -7.106], [-6.155, -4.595, -7.087], [-3.076, -7.714, -7.087], [-3.076, -4.633, -7.078], [-6.153, -7.676, -7.08], [-3.076, -1.536, -7.065], [-4.618, -4.616, -5.989], [-1.529, -1.538, -5.991], [-4.624, -1.537, -5.992], [-4.614, -7.696, -5.99], [-7.693, -4.616, -5.989], [-7.695, -7.696, -5.991], [-1.537, -3.077, -4.902], [-1.537, -0.0, -4.902], [-4.618, -3.076, -4.903], [-4.618, 0.0, -4.902], [-7.696, -6.157, -4.903], [-4.617, -6.156, -4.902], [-6.157, -6.157, -3.81], [-6.157, -3.079, -3.81], [-3.079, -6.157, -3.81], [-3.079, -3.079, -3.81], [-3.079, 0.0, -3.81], [0.0, 0.0, -3.81], [-6.157, -4.618, -2.721], [-6.157, -1.539, -2.721], [-3.079, -4.618, -2.721], [-3.079, -1.539, -2.721], [-6.157, -7.696, -2.721], [-3.079, -7.696, -2.721], [-4.618, -7.696, -1.633], [-4.618, -4.618, -1.633], [-7.696, -7.696, -1.633], [-1.539, -4.618, -1.633], [-1.539, -1.539, -1.633], [-4.618, -1.539, -1.633], [-4.618, -6.157, -0.544], [-4.618, -3.079, -0.544], [-7.696, -6.157, -0.544], [-1.539, -3.079, -0.544], [-1.539, 0.0, -0.544], [-4.618, 0.0, -0.544], [-3.079, -9.236, 0.544], [-3.079, -6.157, 0.544], [-6.157, -9.236, 0.544], [-6.157, -6.157, 0.544], [-6.157, -3.079, 0.544], [-3.079, -3.079, 0.544], [-3.079, -7.696, 1.633], [-3.079, -4.618, 1.633], [-6.157, -7.696, 1.633], [-6.157, -4.618, 1.633], [-6.157, -1.539, 1.633], [-3.079, -1.539, 1.633], [-4.618, -1.539, 2.721], [-7.696, -7.696, 2.721], [-1.539, -1.539, 2.721], [-4.618, -7.696, 2.721], [-4.618, -4.618, 2.721], [-1.539, -4.618, 2.721], [-7.696, -9.236, 3.81], [-7.696, -6.157, 3.81], [-4.618, -9.236, 3.81], [-4.618, -6.157, 3.81], [-4.618, -3.079, 3.81], [-1.539, -3.079, 3.81], [-3.08, -3.072, 4.902], [-6.157, -9.24, 4.901], [-6.156, -3.082, 4.902], [-3.078, -9.228, 4.902], [-3.079, -6.16, 4.902], [-6.157, -6.149, 4.901], [-6.157, -7.694, 5.973], [-6.156, -1.536, 5.977], [-3.083, -4.616, 5.975], [-3.079, -7.694, 6.009], [-6.156, -4.614, 6.007], [-3.08, -1.536, 6.009], [-1.568, -4.615, 7.077], [-1.513, -1.534, 7.082], [-4.648, -7.689, 7.085], [-7.667, -7.693, 7.083], [-4.593, -4.614, 7.09], [-4.644, -1.536, 7.091], [-7.695, -6.152, 8.158], [-1.543, -3.075, 8.159], [-4.618, -9.227, 8.169], [-4.622, -6.151, 8.174], [-4.614, 0.004, 8.178], [-4.62, -3.074, 8.182], [-3.072, -0.282, 9.242], [-6.169, -5.864, 9.242], [-6.173, -3.358, 9.236], [-3.07, -2.784, 9.236], [-3.071, -6.446, 9.226], [-3.079, -8.921, 9.231], [-6.133, -7.681, 11.229], [-3.047, -4.648, 11.19], [-6.199, -1.496, 11.175], [-3.404, -1.596, 12.02], [-5.946, -4.516, 12.092], [-3.276, -7.674, 12.225], [-8.501, -4.756, 14.034], [-1.085, -1.797, 13.884], [-6.816, -7.252, 14.064], [-3.2, -8.55, 15.409], [-4.686, -5.946, 15.843], [-4.888, -2.962, 15.444], [-7.578, -6.358, 17.164], [-1.748, -3.303, 16.728], [-3.128, -0.42, 15.942], [-5.04, -4.235, 18.47], [-5.818, -1.138, 17.868], [-4.664, -7.884, 18.32]]}}, {"contact_face": "(211)", "contact_strains_percent": [5.8, -5.1], "area_angstrom2": 37.9, "formula": "C36In17Si40", "electron_barrier_eV": 0.46, "hole_barrier_eV": 1.76, "interface_energy_J_per_m2": 1.82, "rough_electron_barriers_at_the_semiconductors_upper_and_lower_faces_from_the_field_in_its_middle_eV": [0.58, 0.35], "k_mesh": [6, 4, 1], "largest_force_eV_per_angstrom": 0.064, "relaxation_settled": true, "thickest_mixed_layer_angstrom": 0.0, "contact_atoms": 17, "contact_atoms_over_3.6_angstrom_from_the_semiconductors": 10, "structure_from_the_learned_potential": {"lattice_angstrom": [[-6.157, 0.0, 0.0], [-3.079, -6.157, 0.0], [-1.164, -2.516, 33.906]], "species": ["In", "In", "In", "In", "In", "In", "Si", "Si", "Si", "Si", "C", "C", "C", "C", "Si", "Si", "Si", "Si", "C", "C", "C", "C", "Si", "Si", "Si", "Si", "C", "C", "C", "C", "Si", "Si", "Si", "Si", "C", "C", "C", "C", "Si", "Si", "Si", "Si", "C", "C", "C", "C", "Si", "Si", "Si", "Si", "C", "C", "C", "C", "Si", "Si", "Si", "Si", "C", "C", "C", "C", "Si", "Si", "Si", "Si", "C", "C", "C", "C", "Si", "Si", "Si", "Si", "C", "C", "C", "C", "Si", "Si", "Si", "Si", "In", "In", "In", "In", "In", "In", "In", "In", "In", "In", "In"], "cartesian_positions_angstrom": [[-5.43, -5.591, -15.213], [-6.584, -2.622, -14.899], [-3.032, -4.668, -13.077], [-3.167, -1.669, -13.042], [-6.179, -1.388, -12.307], [-6.14, -4.65, -12.356], [-7.998, -4.617, -10.317], [-1.836, -1.529, -10.312], [-4.323, -1.532, -10.307], [-4.318, -4.62, -10.318], [-1.554, -3.075, -9.266], [-7.696, -6.151, -9.258], [-4.604, -3.077, -9.267], [-4.622, -6.149, -9.256], [-6.157, -3.076, -8.206], [-6.157, -6.124, -8.168], [-6.159, -0.022, -8.17], [-3.078, -3.076, -8.142], [-6.158, -4.598, -7.088], [-6.158, -1.551, -7.091], [-3.079, -1.522, -7.083], [-3.079, -4.628, -7.083], [-4.619, -4.615, -5.988], [-1.538, -1.538, -5.988], [-7.696, -4.615, -5.988], [-4.619, -1.538, -5.989], [-4.617, -3.076, -4.903], [-1.541, -3.076, -4.903], [-1.54, 0.002, -4.904], [-4.618, 0.001, -4.904], [-3.079, -6.157, -3.81], [-6.157, -6.157, -3.81], [-6.157, -3.079, -3.81], [-3.079, -3.079, -3.81], [-3.079, -4.618, -2.721], [-6.157, -4.618, -2.721], [-6.157, -1.539, -2.721], [-3.079, -1.539, -2.721], [-4.618, -1.539, -1.633], [-1.539, -1.539, -1.633], [-4.618, -4.618, -1.633], [-7.696, -4.618, -1.633], [-4.618, 0.0, -0.544], [-1.539, 0.0, -0.544], [-4.618, -3.079, -0.544], [-1.539, -3.079, -0.544], [-3.079, -3.079, 0.544], [-6.157, -3.079, 0.544], [0.0, 0.0, 0.544], [-3.079, 0.0, 0.544], [-3.079, -1.539, 1.633], [-6.157, -1.539, 1.633], [-3.079, -4.618, 1.633], [-6.157, -4.618, 1.633], [-7.696, -4.618, 2.721], [-4.618, -4.618, 2.721], [-4.618, -1.539, 2.721], [-1.539, -1.539, 2.721], [-1.539, -3.079, 3.81], [-4.618, -3.079, 3.81], [-4.618, 0.0, 3.81], [-1.539, 0.0, 3.81], [-6.157, -6.17, 4.898], [-3.078, -6.167, 4.895], [-3.078, -3.07, 4.899], [-6.157, -3.073, 4.895], [-3.077, -4.619, 5.968], [-6.158, -4.622, 5.968], [-6.157, -1.541, 6.008], [-3.079, -1.541, 6.024], [-4.619, -4.623, 7.038], [-7.695, -4.624, 7.043], [-4.628, -1.544, 7.12], [-1.528, -1.541, 7.119], [-4.624, -3.101, 8.168], [-4.614, -6.143, 8.173], [-7.705, -6.147, 8.18], [-7.685, -3.097, 8.174], [-6.153, -3.476, 9.209], [-3.088, -5.762, 9.208], [-3.074, -3.375, 9.21], [-6.156, -5.878, 9.233], [-3.138, -1.569, 11.174], [-5.758, -2.96, 11.77], [-9.207, -6.176, 11.823], [-6.621, -5.338, 13.167], [-1.843, -1.982, 13.71], [-3.457, -5.623, 14.79], [-5.002, -2.87, 14.833], [-7.951, -3.49, 16.33], [-3.568, -0.386, 15.927], [-6.547, -1.066, 17.652], [-5.006, -4.433, 17.613]]}, "structure_relaxed_in_r2scan": {"lattice_angstrom": [[-6.157, 0.0, 0.0], [-3.079, -6.157, 0.0], [-1.368, -2.59, 33.736]], "species": ["In", "In", "In", "In", "In", "In", "Si", "Si", "Si", "Si", "C", "C", "C", "C", "Si", "Si", "Si", "Si", "C", "C", "C", "C", "Si", "Si", "Si", "Si", "C", "C", "C", "C", "Si", "Si", "Si", "Si", "C", "C", "C", "C", "Si", "Si", "Si", "Si", "C", "C", "C", "C", "Si", "Si", "Si", "Si", "C", "C", "C", "C", "Si", "Si", "Si", "Si", "C", "C", "C", "C", "Si", "Si", "Si", "Si", "C", "C", "C", "C", "Si", "Si", "Si", "Si", "C", "C", "C", "C", "Si", "Si", "Si", "Si", "In", "In", "In", "In", "In", "In", "In", "In", "In", "In", "In"], "cartesian_positions_angstrom": [[-5.591, -5.578, -15.147], [-6.487, -2.549, -14.995], [-3.05, -4.79, -13.174], [-3.125, -1.779, -13.04], [-6.175, -1.404, -12.315], [-6.151, -4.509, -12.359], [-7.97, -4.628, -10.348], [-1.803, -1.536, -10.332], [-4.366, -1.531, -10.325], [-4.356, -4.627, -10.352], [-1.559, -3.085, -9.275], [-7.7, -6.152, -9.258], [-4.602, -3.083, -9.276], [-4.622, -6.155, -9.262], [-6.16, -3.081, -8.211], [-6.16, -6.124, -8.171], [-6.161, -0.03, -8.171], [-3.08, -3.082, -8.148], [-6.159, -4.601, -7.086], [-6.158, -1.557, -7.088], [-3.079, -1.527, -7.085], [-3.081, -4.632, -7.082], [-4.62, -4.617, -5.99], [-1.539, -1.541, -5.992], [-7.697, -4.618, -5.991], [-4.619, -1.54, -5.992], [-4.616, -3.079, -4.902], [-1.542, -3.079, -4.903], [-1.54, -0.0, -4.904], [-4.618, -0.0, -4.904], [-3.079, -6.157, -3.81], [-6.157, -6.157, -3.81], [-6.157, -3.079, -3.81], [-3.079, -3.079, -3.81], [-3.079, -4.618, -2.721], [-6.157, -4.618, -2.721], [-6.157, -1.539, -2.721], [-3.079, -1.539, -2.721], [-4.618, -1.539, -1.633], [-1.539, -1.539, -1.633], [-4.618, -4.618, -1.633], [-7.696, -4.618, -1.633], [-4.618, 0.0, -0.544], [-1.539, 0.0, -0.544], [-4.618, -3.079, -0.544], [-1.539, -3.079, -0.544], [-3.079, -3.079, 0.544], [-6.157, -3.079, 0.544], [0.0, 0.0, 0.544], [-3.079, 0.0, 0.544], [-3.079, -1.539, 1.633], [-6.157, -1.539, 1.633], [-3.079, -4.618, 1.633], [-6.157, -4.618, 1.633], [-7.696, -4.618, 2.721], [-4.618, -4.618, 2.721], [-4.618, -1.539, 2.721], [-1.539, -1.539, 2.721], [-1.539, -3.079, 3.81], [-4.618, -3.079, 3.81], [-4.618, 0.0, 3.81], [-1.539, 0.0, 3.81], [-6.158, -6.17, 4.906], [-3.079, -6.166, 4.902], [-3.078, -3.069, 4.907], [-6.158, -3.072, 4.902], [-3.077, -4.618, 5.974], [-6.161, -4.623, 5.972], [-6.159, -1.541, 6.007], [-3.08, -1.541, 6.028], [-4.621, -4.623, 7.046], [-7.697, -4.624, 7.06], [-4.635, -1.541, 7.128], [-1.526, -1.542, 7.128], [-4.636, -3.098, 8.165], [-4.611, -6.145, 8.171], [-7.713, -6.15, 8.19], [-7.685, -3.094, 8.184], [-6.152, -3.476, 9.227], [-3.096, -5.78, 9.239], [-3.089, -3.374, 9.212], [-6.15, -5.883, 9.233], [-3.157, -1.603, 11.168], [-5.835, -2.913, 11.781], [-9.052, -6.175, 11.841], [-6.503, -5.421, 13.113], [-1.76, -1.806, 13.703], [-3.289, -5.546, 14.76], [-4.938, -2.931, 14.658], [-7.922, -3.339, 16.278], [-3.536, -0.457, 15.94], [-6.587, -0.948, 17.416], [-5.065, -4.452, 17.389]]}}, {"contact_face": "(001)", "contact_strains_percent": [6.2, 6.2], "area_angstrom2": 47.4, "formula": "C45In24Si50", "electron_barrier_eV": 0.35, "hole_barrier_eV": 1.87, "interface_energy_J_per_m2": 1.78, "k_mesh": [4, 4, 1], "largest_force_eV_per_angstrom": 0.049, "relaxation_settled": true, "thickest_mixed_layer_angstrom": 0.0, "contact_atoms": 24, "contact_atoms_over_3.6_angstrom_from_the_semiconductors": 16, "structure_from_the_learned_potential": {"lattice_angstrom": [[3.079, 6.157, 0.0], [-6.157, 3.079, 0.0], [-0.976, -1.826, 35.463]], "species": ["In", "In", "In", "In", "In", "In", "In", "In", "Si", "Si", "Si", "Si", "Si", "C", "C", "C", "C", "C", "Si", "Si", "Si", "Si", "Si", "C", "C", "C", "C", "C", "Si", "Si", "Si", "Si", "Si", "C", "C", "C", "C", "C", "Si", "Si", "Si", "Si", "Si", "C", "C", "C", "C", "C", "Si", "Si", "Si", "Si", "Si", "C", "C", "C", "C", "C", "Si", "Si", "Si", "Si", "Si", "C", "C", "C", "C", "C", "Si", "Si", "Si", "Si", "Si", "C", "C", "C", "C", "C", "Si", "Si", "Si", "Si", "Si", "C", "C", "C", "C", "C", "Si", "Si", "Si", "Si", "Si", "C", "C", "C", "C", "C", "Si", "Si", "Si", "Si", "Si", "In", "In", "In", "In", "In", "In", "In", "In", "In", "In", "In", "In", "In", "In", "In", "In"], "cartesian_positions_angstrom": [[0.164, 5.313, -15.339], [-2.47, 3.573, -14.516], [-3.565, 6.339, -14.791], [-5.528, 3.718, -15.013], [0.091, 7.399, -12.869], [-2.95, 7.854, -12.45], [-0.304, 4.498, -12.438], [0.146, 1.621, -12.316], [1.535, 4.618, -10.373], [-1.805, 1.537, -10.318], [-4.306, 4.628, -10.318], [-1.863, 4.631, -10.307], [-1.261, 7.696, -10.287], [1.53, 6.139, -9.281], [-4.604, 6.18, -9.274], [-4.595, 3.09, -9.254], [-1.56, 3.082, -9.262], [-1.548, 6.161, -9.246], [-0.005, 3.076, -8.2], [-6.15, 3.088, -8.199], [-0.005, 6.132, -8.165], [-3.079, 6.195, -8.154], [-3.075, 3.077, -8.133], [-0.002, 1.541, -7.103], [-0.002, 4.602, -7.086], [-3.081, 7.725, -7.082], [-3.082, 4.635, -7.08], [-0.0, 7.681, -7.079], [-4.622, 4.622, -5.992], [-1.537, 1.539, -5.992], [1.537, 4.619, -5.989], [-1.541, 4.619, -5.987], [-1.541, 7.7, -5.986], [-4.619, 3.083, -4.904], [1.538, 3.079, -4.904], [1.54, 6.158, -4.905], [-1.539, 3.078, -4.904], [-1.539, 6.159, -4.903], [0.0, 6.157, -3.81], [-3.079, 3.079, -3.81], [-3.079, 6.157, -3.81], [0.0, 0.0, -3.81], [0.0, 3.079, -3.81], [-3.079, 1.539, -2.721], [-3.079, 4.618, -2.721], [-3.079, 7.696, -2.721], [0.0, 1.539, -2.721], [0.0, 4.618, -2.721], [1.539, 4.618, -1.633], [-1.539, 1.539, -1.633], [-1.539, 4.618, -1.633], [-1.539, 7.696, -1.633], [-4.618, 4.618, -1.633], [1.539, 6.157, -0.544], [-1.539, 3.079, -0.544], [-1.539, 6.157, -0.544], [-4.618, 3.079, -0.544], [1.539, 3.079, -0.544], [-3.079, 6.157, 0.544], [0.0, 0.0, 0.544], [0.0, 3.079, 0.544], [0.0, 6.157, 0.544], [-3.079, 3.079, 0.544], [-3.079, 7.696, 1.633], [0.0, 1.539, 1.633], [0.0, 4.618, 1.633], [-3.079, 1.539, 1.633], [-3.079, 4.618, 1.633], [-1.539, 4.618, 2.721], [-1.539, 7.696, 2.721], [-4.618, 4.618, 2.721], [1.539, 4.618, 2.721], [-1.539, 1.539, 2.721], [-1.539, 6.157, 3.81], [-4.618, 3.079, 3.81], [1.539, 3.079, 3.81], [1.539, 6.157, 3.81], [-1.539, 3.079, 3.81], [0.0, 3.071, 4.893], [-0.0, 6.15, 4.894], [-3.076, 3.077, 4.899], [-3.08, 6.147, 4.897], [0.0, -0.001, 4.892], [-3.061, 1.534, 5.985], [-0.027, 4.61, 5.99], [-3.09, 7.692, 5.977], [0.018, 1.534, 5.994], [-3.081, 4.611, 6.012], [-1.535, 7.688, 7.038], [1.51, 4.61, 7.054], [-1.513, 1.527, 7.071], [-1.549, 4.612, 7.107], [-4.612, 4.602, 7.107], [1.544, 6.142, 8.149], [-1.55, 6.169, 8.159], [-4.614, 3.044, 8.171], [1.525, 3.089, 8.172], [-1.518, 3.06, 8.191], [0.008, 6.421, 9.198], [-3.084, 8.897, 9.209], [-3.09, 6.474, 9.218], [-3.071, 2.758, 9.227], [0.012, 3.048, 9.268], [-3.091, 4.725, 11.178], [0.097, 1.258, 11.319], [-0.133, 4.788, 11.342], [-2.762, 1.701, 11.917], [-1.852, 6.496, 13.461], [-3.909, 3.852, 13.885], [1.46, 4.218, 13.64], [-0.542, 1.898, 14.278], [-2.451, 8.466, 15.932], [0.364, 6.685, 15.708], [-4.857, 6.767, 16.658], [-1.679, 4.374, 15.827], [0.495, 5.935, 18.741], [-2.569, 5.845, 18.556], [0.057, 1.357, 18.05], [-3.17, 2.756, 17.977]]}, "structure_relaxed_in_r2scan": {"lattice_angstrom": [[3.079, 6.157, 0.0], [-6.157, 3.079, 0.0], [-0.89, -1.854, 35.402]], "species": ["In", "In", "In", "In", "In", "In", "In", "In", "Si", "Si", "Si", "Si", "Si", "C", "C", "C", "C", "C", "Si", "Si", "Si", "Si", "Si", "C", "C", "C", "C", "C", "Si", "Si", "Si", "Si", "Si", "C", "C", "C", "C", "C", "Si", "Si", "Si", "Si", "Si", "C", "C", "C", "C", "C", "Si", "Si", "Si", "Si", "Si", "C", "C", "C", "C", "C", "Si", "Si", "Si", "Si", "Si", "C", "C", "C", "C", "C", "Si", "Si", "Si", "Si", "Si", "C", "C", "C", "C", "C", "Si", "Si", "Si", "Si", "Si", "C", "C", "C", "C", "C", "Si", "Si", "Si", "Si", "Si", "C", "C", "C", "C", "C", "Si", "Si", "Si", "Si", "Si", "In", "In", "In", "In", "In", "In", "In", "In", "In", "In", "In", "In", "In", "In", "In", "In"], "cartesian_positions_angstrom": [[0.248, 5.25, -15.385], [-2.508, 3.615, -14.364], [-3.528, 6.41, -14.842], [-5.612, 3.748, -14.989], [0.102, 7.335, -12.939], [-2.865, 7.862, -12.439], [-0.343, 4.486, -12.434], [0.135, 1.626, -12.299], [1.546, 4.613, -10.393], [-1.819, 1.535, -10.306], [-4.311, 4.62, -10.314], [-1.879, 4.624, -10.304], [-1.231, 7.69, -10.271], [1.528, 6.131, -9.277], [-4.605, 6.178, -9.271], [-4.597, 3.082, -9.242], [-1.559, 3.082, -9.251], [-1.543, 6.152, -9.238], [-0.003, 3.076, -8.201], [-6.152, 3.081, -8.197], [-0.003, 6.12, -8.159], [-3.078, 6.193, -8.154], [-3.076, 3.076, -8.127], [0.0, 1.54, -7.101], [-0.001, 4.597, -7.075], [-3.078, 7.718, -7.073], [-3.079, 4.634, -7.071], [0.002, 7.676, -7.071], [-4.622, 4.622, -5.992], [-1.534, 1.534, -5.992], [1.539, 4.618, -5.986], [-1.539, 4.616, -5.984], [-1.539, 7.697, -5.984], [-4.618, 3.082, -4.901], [1.538, 3.079, -4.899], [1.54, 6.156, -4.899], [-1.54, 3.075, -4.901], [-1.539, 6.156, -4.898], [0.0, 6.157, -3.81], [-3.079, 3.079, -3.81], [-3.079, 6.157, -3.81], [0.0, 0.0, -3.81], [0.0, 3.079, -3.81], [-3.079, 1.539, -2.721], [-3.079, 4.618, -2.721], [-3.079, 7.696, -2.721], [0.0, 1.539, -2.721], [0.0, 4.618, -2.721], [1.539, 4.618, -1.633], [-1.539, 1.539, -1.633], [-1.539, 4.618, -1.633], [-1.539, 7.696, -1.633], [-4.618, 4.618, -1.633], [1.539, 6.157, -0.544], [-1.539, 3.079, -0.544], [-1.539, 6.157, -0.544], [-4.618, 3.079, -0.544], [1.539, 3.079, -0.544], [-3.079, 6.157, 0.544], [0.0, 0.0, 0.544], [0.0, 3.079, 0.544], [0.0, 6.157, 0.544], [-3.079, 3.079, 0.544], [-3.079, 7.696, 1.633], [0.0, 1.539, 1.633], [0.0, 4.618, 1.633], [-3.079, 1.539, 1.633], [-3.079, 4.618, 1.633], [-1.539, 4.618, 2.721], [-1.539, 7.696, 2.721], [-4.618, 4.618, 2.721], [1.539, 4.618, 2.721], [-1.539, 1.539, 2.721], [-1.539, 6.157, 3.81], [-4.618, 3.079, 3.81], [1.539, 3.079, 3.81], [1.539, 6.157, 3.81], [-1.539, 3.079, 3.81], [-0.0, 3.077, 4.897], [-0.001, 6.156, 4.895], [-3.076, 3.082, 4.902], [-3.082, 6.15, 4.902], [0.0, -0.0, 4.894], [-3.062, 1.54, 5.982], [-0.025, 4.616, 5.984], [-3.096, 7.693, 5.977], [0.02, 1.537, 5.985], [-3.082, 4.614, 6.011], [-1.542, 7.694, 7.037], [1.503, 4.619, 7.059], [-1.503, 1.533, 7.068], [-1.547, 4.619, 7.11], [-4.617, 4.608, 7.111], [1.543, 6.151, 8.142], [-1.549, 6.172, 8.152], [-4.624, 3.05, 8.159], [1.513, 3.094, 8.174], [-1.518, 3.063, 8.193], [0.007, 6.462, 9.179], [-3.088, 8.904, 9.22], [-3.097, 6.461, 9.225], [-3.082, 2.762, 9.229], [0.007, 3.061, 9.295], [-3.089, 4.683, 11.16], [0.125, 1.207, 11.361], [-0.14, 4.881, 11.374], [-2.573, 1.763, 12.194], [-1.947, 6.57, 13.295], [-4.173, 3.702, 13.793], [1.458, 4.464, 13.726], [-0.426, 2.118, 14.579], [-2.188, 8.17, 16.12], [0.491, 6.66, 15.683], [-4.975, 6.832, 16.707], [-1.981, 4.599, 15.63], [0.498, 5.942, 18.783], [-2.504, 5.901, 18.51], [0.117, 1.193, 17.956], [-2.945, 2.863, 18.015]]}}], "notes_on_the_results": {"notes": ["the search could add or remove atoms at the chemical potentials given, as if from a reservoir, and the interface energy includes what that gained; had the two crystals been their only source, with pure elements left over, the same cells would give 2.05 J/m², or less if those elements reacted in turn", "the learned potential has this contact's own cell up to 4% from r²SCAN's, so its choice of cells, and the strain energy that the interface energy rests on, are less sure"]}, "run_times": ["structure search with the learned potential PET-MAD, 7 runs (93 to 141 atoms): 504 to 803 s each on 16 vCPUs (AMD EPYC).", "r²SCAN relaxation in our DFT code, 4 runs (93 to 141 atoms): 59 to 121 s each on 16 vCPUs (AMD EPYC, Intel Xeon).", "r²SCAN single point in our DFT code (100 atoms): 126 s on 16 vCPUs (AMD EPYC).", "r²SCAN single point in our DFT code, 3 runs (93 to 141 atoms): 79 to 161 s each on 16 vCPUs (AMD EPYC, Intel Xeon)."]}